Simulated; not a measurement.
{"series": "Scattering at the faces of Cu (fcc), with one adsorbed Ta in the cell", "what_changes": "the face", "about": "These values are gathered from the members' own records, and the series may have further members that aren't given here. A pair of members is compared in the methods that have both. The methods disagree on it if two put it in opposite orders, each by more than any stated margin, and it's otherwise too close to tell if one is within that margin. Signs are counted likewise. A percentage is null where the mean size is within the margin. Agreement between methods doesn't show that they're right.", "quantities": [{"quantity": "the defect's cross-section, in Å²", "methods_and_checks": ["Plane-wave PAW DFT in the DFT code gave the probabilities with which the face reflects each Bloch state at the Fermi level of a half-infinite crystal into each other one. Boltzmann's equation then gave what that costs a current along the face, with the crystal's own band velocities and one mean free path for all states. Nothing is fitted. Structures were relaxed in r²SCAN (with rVV10 under a sheet), in cells about 1 nm wide, but for steps and ordered layers. A learned potential first relaxed any defects and roughness, and annealed or melted any cover that was laid at random, which may have ordered. All methods share those structures. Faces and their endings were chosen by their geometry, and not by their energies. drift_lost is 0 for a face that keeps every electron's velocity along it, and 1 for a diffuse one, and it passes 1 where electrons are turned back. One minus it is the specularity that gives a thick film the same resistivity under Fuchs' boundary condition on this crystal's own Fermi surface. That isn't the one that the free-electron formula would fit, nor the share that keeps its wavevector. The added resistivity times the thickness is for one such face on a film that is much thicker than the mean free path, and doesn't depend on that path. Both are means over the current's directions in the face, unless one is named. A point defect's cross-section is the rise in drift_lost over the flat bare face's, times the area for each defect. The atoms are frozen. Left out are roughness on scales beyond the cell, any conduction by surface states or by a covering layer itself, collisions while an electron lingers at the face, and a thin film's own quantised bands. This method missed its lab check. The main method differed from 14 measured rises in resistivity of thin single-crystal films, of 6 elemental metals, by a factor of 1.8 on average (all too low), with a guessed roughness or cover and the other face diffuse. In the one magnet it was over fourfold too low. It differed from 12 measured effects of covering or roughening a face by a factor of 2.0 on average, and on differences between one metal's covers did hardly better than predicting none. Nearly all of those measurements are from one laboratory. No compound has a firm check. Earlier calculations of scattering at faces missed too. For adsorbates in eight small cells, a cutoff of 570 eV, a thicker slab and a denser self-consistent mesh each moved drift_lost by at most 1.5%, four times the summed k-points by at most 3% (but one bare face's by 7%), and a deeper and finer relaxation by at most 6%. Cells 1.5 times as wide moved it by at most 3% for four rough faces and by +13% for an oxidised one, and raised four lone adsorbates' cross-sections by 0 to 23%. A smearing of 0.2 eV can itself change a face's reflections. Quantum wave packets, in tight-binding models fitted to DFT, were run on wide unrelaxed films 4 to 10 nm thick, with a lifetime of 15 fs. Their rise over the bulk's resistivity was the following multiple of this model's for the same finite film: 1.07 to 1.4 for rough Cu(111) and Cu(100), 1.4 to 1.6 for rough Rh(111), 1.6 to 2.4 for rough Mo(100), 0.8 to 0.9 for flat Cu(111), 1.2 to 1.3 for flat Rh(111), and 1.6 to 1.9 for flat Mo(100). On flat Cu(100) they gave a rise of 2 to 4%, where this model gives under 0.5%."], "members": [{"member": "Cu(111)", "note": "It has one in each 89 Å². Its own record has a doubt.", "r²SCAN": 47.2, "PBEsol": 45.9, "LAK": 47.5}, {"member": "Cu(100)", "note": "It has one in each 102 Å².", "r²SCAN": 66.9, "PBEsol": 64.1, "LAK": 67.3}, {"member": "Cu(110)", "note": "It has one in each 108 Å².", "r²SCAN": 57.2, "PBEsol": 56.2, "LAK": 56.8}], "agreement": {"margin": 1.5, "all methods": {"on_each_member's_sign": {"agree": 3, "disagree": 0}, "on_each_pair's_order": {"agree": 3, "disagree": 0}}, "PBEsol against r²SCAN": {"on_each_member's_sign": {"agree": 3, "disagree": 0}, "on_each_pair's_order": {"agree": 3, "disagree": 0}, "mean_difference": -1.7, "mean_absolute_difference_as_percent_of_the_mean_size": 3.0, "mean_absolute_difference_in_changes_between_members_as_percent_of_their_mean_size": 9.1}, "LAK against r²SCAN": {"on_each_member's_sign": {"agree": 3, "disagree": 0}, "on_each_pair's_order": {"agree": 3, "disagree": 0}, "mean_difference": 0.1, "mean_absolute_difference_as_percent_of_the_mean_size": 0.6, "mean_absolute_difference_in_changes_between_members_as_percent_of_their_mean_size": 4.1}}}, {"quantity": "the rise in resistivity times thickness for one defect on each nm², in µΩ cm nm", "methods_and_checks": ["Plane-wave PAW DFT in the DFT code gave the probabilities with which the face reflects each Bloch state at the Fermi level of a half-infinite crystal into each other one. Boltzmann's equation then gave what that costs a current along the face, with the crystal's own band velocities and one mean free path for all states. Nothing is fitted. Structures were relaxed in r²SCAN (with rVV10 under a sheet), in cells about 1 nm wide, but for steps and ordered layers. A learned potential first relaxed any defects and roughness, and annealed or melted any cover that was laid at random, which may have ordered. All methods share those structures. Faces and their endings were chosen by their geometry, and not by their energies. drift_lost is 0 for a face that keeps every electron's velocity along it, and 1 for a diffuse one, and it passes 1 where electrons are turned back. One minus it is the specularity that gives a thick film the same resistivity under Fuchs' boundary condition on this crystal's own Fermi surface. That isn't the one that the free-electron formula would fit, nor the share that keeps its wavevector. The added resistivity times the thickness is for one such face on a film that is much thicker than the mean free path, and doesn't depend on that path. Both are means over the current's directions in the face, unless one is named. A point defect's cross-section is the rise in drift_lost over the flat bare face's, times the area for each defect. The atoms are frozen. Left out are roughness on scales beyond the cell, any conduction by surface states or by a covering layer itself, collisions while an electron lingers at the face, and a thin film's own quantised bands. This method missed its lab check. The main method differed from 14 measured rises in resistivity of thin single-crystal films, of 6 elemental metals, by a factor of 1.8 on average (all too low), with a guessed roughness or cover and the other face diffuse. In the one magnet it was over fourfold too low. It differed from 12 measured effects of covering or roughening a face by a factor of 2.0 on average, and on differences between one metal's covers did hardly better than predicting none. Nearly all of those measurements are from one laboratory. No compound has a firm check. Earlier calculations of scattering at faces missed too. For adsorbates in eight small cells, a cutoff of 570 eV, a thicker slab and a denser self-consistent mesh each moved drift_lost by at most 1.5%, four times the summed k-points by at most 3% (but one bare face's by 7%), and a deeper and finer relaxation by at most 6%. Cells 1.5 times as wide moved it by at most 3% for four rough faces and by +13% for an oxidised one, and raised four lone adsorbates' cross-sections by 0 to 23%. A smearing of 0.2 eV can itself change a face's reflections. Quantum wave packets, in tight-binding models fitted to DFT, were run on wide unrelaxed films 4 to 10 nm thick, with a lifetime of 15 fs. Their rise over the bulk's resistivity was the following multiple of this model's for the same finite film: 1.07 to 1.4 for rough Cu(111) and Cu(100), 1.4 to 1.6 for rough Rh(111), 1.6 to 2.4 for rough Mo(100), 0.8 to 0.9 for flat Cu(111), 1.2 to 1.3 for flat Rh(111), and 1.6 to 1.9 for flat Mo(100). On flat Cu(100) they gave a rise of 2 to 4%, where this model gives under 0.5%."], "members": [{"member": "Cu(111)", "note": "It has one in each 89 Å². Its own record has a doubt.", "r²SCAN": 5.5, "PBEsol": 5.3, "LAK": 5.57}, {"member": "Cu(100)", "note": "It has one in each 102 Å².", "r²SCAN": 7.64, "PBEsol": 7.35, "LAK": 7.68}, {"member": "Cu(110)", "note": "It has one in each 108 Å².", "r²SCAN": 7.52, "PBEsol": 7.36, "LAK": 7.49}], "agreement": {"margin": 0.2, "all methods": {"on_each_member's_sign": {"agree": 3, "disagree": 0}, "on_each_pair's_order": {"agree": 2, "disagree": 0, "too_close_to_tell": 1}}, "PBEsol against r²SCAN": {"on_each_member's_sign": {"agree": 3, "disagree": 0}, "on_each_pair's_order": {"agree": 2, "disagree": 0, "too_close_to_tell": 1}, "mean_difference": -0.217, "mean_absolute_difference_as_percent_of_the_mean_size": 3.1, "mean_absolute_difference_in_changes_between_members_as_percent_of_their_mean_size": 6.1}, "LAK against r²SCAN": {"on_each_member's_sign": {"agree": 3, "disagree": 0}, "on_each_pair's_order": {"agree": 2, "disagree": 0, "too_close_to_tell": 1}, "mean_difference": 0.0267, "mean_absolute_difference_as_percent_of_the_mean_size": 0.7, "mean_absolute_difference_in_changes_between_members_as_percent_of_their_mean_size": 4.7}}}]}